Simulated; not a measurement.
{"material": "amorphous Bi₅₀Ta₅₀ oxide", "nominal_atomic_percent": {"Bi": 16.67, "O": 66.67, "Ta": 16.67}, "how_its_cells_were_made": "The learned potential PET-MAD-S 1.6 cooled 6 melts of about 102 atoms (starting temperature 4300 to 4500 K) at 96 to 99 K/ps, with its pressure corrected to DFT's, to 45% of their starting temperature, and then to 300 K in a few ps. VASP, in r²SCAN+rVV10 without spin, then relaxed each glass's atoms and volume at 0 K. Springs kept the hot anions from pairing. So fast a quench leaves more disorder than a real glass has, and the composition may really crystallise or unmix.", "cells": 6, "density": {"method": "The volume that VASP's r²SCAN+rVV10 gave after the learned potential's quench.", "known_error": "It was 4% from the measured density (root mean square) in 45 oxide glasses and dense films.", "g_per_cm3": 8.19}, "thermal_conductivity": {"method": "Calculated by the harmonic theory of Allen and Feldman, in r²SCAN+rVV10 without spin, by our plane-wave PAW DFT code. That relaxed each cell's atoms again at its volume, to 0.003 eV/Å, and found its force constants by perturbation theory, at 500 eV and Γ. They were interpolated to 4×4×4 wavevectors, with the long-ranged forces of the Born charges. A mode's diffusivity sums its couplings to the others by the heat flux, and we gave that sum's delta function a Gaussian's standard deviation of 0.9 to 0.94 meV, which is four spacings of the lower half of the modes. The modes have Bose–Einstein statistics, and the structure is frozen at every temperature. Anharmonicity, the long free paths of sound waves, any electrons' heat and a film's interfaces are left out.", "known_error": "It usually reads low, and it failed its check on films. For about 55 bulk oxide glasses at room temperature, it gave a median 0.8 of the measured value, and 0.65 to 1.1 for eight in ten. About a quarter of those were measured as diffusivities, which we multiplied by our own heat capacities. For 19 oxide and nitride films the median was 0.8 too, but that range was 0.5 to 1.6, and it predicted the changes between one laboratory's films no better than assuming none. In–Zn and In–Ga–Zn oxides read 0.45 to 0.75, and no oxide of Hf or Zr could be checked. Other temperatures are nearly unchecked, and the cold values can be much lower still, as Si₃N₄'s was at 100 K.", "numerical_tests": "In tests on three to fourteen oxide cells each, other k-points, a higher cutoff or HSE06 moved the value at 300 K by under 2%. Twice the atoms moved Al₂O₃'s by 2%, and SiO₂'s by −1 ± 8%. VASP's force constants, with our own sum, agreed within 3% in two cells.", "cautions": ["Some of these results are doubtful; see the notes after them."], "at_300_k_w_per_m_k": 0.566, "its_standard_error_over_the_cells": 0.02, "by_cell_at_300_k_w_per_m_k": {"1": 0.606, "2": 0.557, "3": 0.517, "4": 0.529, "5": 0.594, "6": 0.592}, "thermal_diffusivity_at_300_k_mm2_per_s": 0.267, "by_temperature_w_per_m_k": {"100 K": 0.295, "150 K": 0.396, "200 K": 0.471, "250 K": 0.526, "300 K": 0.566, "400 K": 0.616, "500 K": 0.645, "600 K": 0.662}, "notes_on_the_results": {"cautions": ["In cells 2 and 6, some interpolated modes away from Γ are imaginary, and are left out."]}}, "minimum_thermal_conductivity": {"method": "Cahill and Pohl's formula, for comparison, with the speeds of sound from Voigt's averages of VASP's r²SCAN+rVV10 elastic constants. For those a learned potential proposed how the ions follow a strain.", "known_error": "For about 75 oxides and nitrides, the value at 300 K was a median 1.0 times the measured one, and 0.7 to 1.6 for eight in ten. Such cells' Young's moduli average about a fifth under the measured ones, so the speeds are probably a tenth low.", "longitudinal_and_transverse_speeds_km_per_s": [3.26, 1.77], "at_300_k_w_per_m_k": 0.59, "at_high_temperature_w_per_m_k": 0.61}, "thermodynamics": {"method": "Our harmonic sums over the same r²SCAN+rVV10 modes of our DFT code, at constant volume.", "known_error": "They weren't checked against measurements. They leave out anharmonicity, expansion, the glass transition and the configurational entropy.", "heat_capacity_j_per_g_k": {"100 K": 0.129, "150 K": 0.177, "200 K": 0.213, "250 K": 0.239, "300 K": 0.259, "400 K": 0.284, "500 K": 0.298, "600 K": 0.307}, "vibrational_entropy_at_300_k_j_per_k_and_mole_of_atoms": 24.4, "zero_point_energy_mev_per_atom": 61.6}, "vibrations": {"method": "Our sums over the same harmonic r²SCAN+rVV10 modes and Allen–Feldman diffusivities of our DFT code, with the cells pooled. A participation ratio is 1 where all atoms share a mode's energy equally.", "known_error": "They weren't checked against measurements. In four cells of various glasses, VASP's wavenumbers agreed within about 5 cm⁻¹ (root mean square). So small a cell describes the lowest band poorly, and overstates a localised mode's participation ratio.", "columns": ["per cent of the modes", "their mean diffusivity in mm²/s", "per cent of the conductivity at 300 K", "their mean participation ratio at Γ", "per cent of the infrared intensity at Γ, by the Born charges of every cell"], "by_wavenumber_per_cm": {"0 to 50": [5.3, 0.446, 11.3, 0.21, 0.5], "50 to 100": [12.5, 0.281, 16.6, 0.24, 1.9], "100 to 150": [10.4, 0.238, 11.4, 0.32, 3.7], "150 to 200": [8.7, 0.206, 8.1, 0.35, 3.8], "200 to 250": [8.0, 0.248, 8.7, 0.35, 6.8], "250 to 300": [7.4, 0.281, 8.6, 0.34, 10.4], "300 to 350": [6.8, 0.289, 7.7, 0.32, 11.5], "350 to 400": [6.3, 0.276, 6.4, 0.3, 7.0], "400 to 450": [5.8, 0.23, 4.5, 0.25, 6.4], "450 to 500": [5.1, 0.227, 3.6, 0.2, 7.3], "500 to 550": [4.2, 0.231, 2.8, 0.18, 8.2], "550 to 600": [3.8, 0.272, 2.7, 0.18, 8.5], "600 to 650": [4.0, 0.303, 2.9, 0.2, 8.5], "650 to 700": [3.3, 0.298, 2.1, 0.19, 7.4], "700 to 750": [2.3, 0.33, 1.4, 0.2, 3.6], "750 to 800": [1.6, 0.214, 0.6, 0.16, 1.8], "800 to 850": [2.2, 0.145, 0.5, 0.15, 1.6], "850 to 900": [1.7, 0.082, 0.2, 0.09, 1.0], "900 to 950": [0.7, 0.038, 0.0, 0.07, 0.3]}}, "dielectric_response": {"method": "Perturbation theory in r²SCAN+rVV10 by our DFT code, on a shifted 2×2×2 mesh, with the ions' part from the harmonic modes at Γ. One soft mode can dominate that part in a cell, so these are medians over every cell.", "known_error": "These weren't themselves checked against measurements. In 356 oxide cells both constants were a median 2% above those of a method in VASP, whose static constant erred by about 25% against measured oxides. That one was 1.6 to 1.8 times too high for five of nine films with much La or Zr, and only 0.4 to 0.6 of the four highest measured constants, those of Nb₂O₅, SrTa₂O₆, LaLuO₃ and a bismuth borate.", "electronic_dielectric_constant": 4.72, "static_dielectric_constant": 27.5, "mean_born_charges_e": {"Bi": 4.24, "O": -2.6, "Ta": 6.06}}, "run_times": ["r²SCAN+rVV10 relaxation, perturbation theory with a field and Allen–Feldman sums in our DFT code, 6 runs (102 atoms): 756 to 848 s each on 16 vCPUs (AMD EPYC)."]}